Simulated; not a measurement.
{"formula": "La3Ni2Rh6Pt", "space_group": "R-3m", "property": "plasma frequency and Fermi velocity", "method": {"name": "r²SCAN", "program": "The DFT code and BoltzTraP2 26.3.1", "known_error": "In our tests on 28 metals, its plasma frequencies missed the measured ones by 13% in the median and were mostly too high, most of all in the magnets Fe and FeSn, at 1.7 and 2.6 times the measured."}, "notes": ["BoltzTraP2 interpolated the bands from 290 irreducible k-points. The sums over the Fermi surface are at 300 K, without spin–orbit coupling. The plasma frequency is Drude's, unscreened. All electrons are taken to have one mean free path λ, which isn't calculated. Correlations that make electrons heavier are left out."], "values": {"plasma_frequency_eV": 3.04, "rms_fermi_velocity_1e5_m_per_s": 3.23, "resistivity_times_mean_free_path_1e-16_ohm_m2": 18.2, "lowest_plasma_frequency_eV": 2.66, "highest_plasma_frequency_eV": 3.21, "resistivity_times_mean_free_path_along_best_axis_1e-16_ohm_m2": 17.2, "resistivity_times_mean_free_path_along_worst_axis_1e-16_ohm_m2": 20.7}, "structure": {"cell": {"a": 5.333, "c": 25.625}, "sites": [["La", "3a", 0, 0, 0], ["La", "6c", 0, 0, 0.1375], ["Ni", "6c", 0, 0, 0.3331], ["Rh", "18h", 0.1658, 0.8342, 0.2556], ["Pt", "3b", 0, 0, 0.5]], "relaxed_in": "r²SCAN", "starting_structure": "a calculated one from the Open Quantum Materials Database"}, "ground_state": {"method": "r²SCAN", "program": "dft", "energy_above_hull_meV_per_atom": 0, "magnetic_order": "none"}, "notes_on_the_results": {"notes": ["The plasma frequency is 3.21 eV in the ab plane and 2.66 along c, with a root mean square of 3.04. On their own k-mesh, these sums have 0.59 states per eV and atom at the Fermi level.", "The resistivity times λ is 17.2 × 10⁻¹⁶ Ω m² in the ab plane and 20.7 along c, with a harmonic mean of 18.2."]}, "run_times": {"this_property": ["r²SCAN single point with band energies (12 atoms, 256 k-points, bands at 48 k-points): 26 s on 4 vCPUs (AMD EPYC).", "r²SCAN single point with band energies, 4 runs (12 atoms, 256 k-points): from 22 s (bands at 132 k-points) to 34 s (bands at 320 k-points) on 16 vCPUs (AMD EPYC), summing to 1.8 min.", "BoltzTraP2, band interpolation and Boltzmann transport, 3 runs (12 atoms, 9 bands): from 4 s (132 irreducible k-points) to 5 s (48 irreducible k-points) on 4 vCPUs (Intel Xeon), summing to 13 s.", "Together these used 31 vCPU-minutes."]}}